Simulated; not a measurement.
{"formula": "Y2ZnSe4", "space_group": "Fd-3m", "property": "point defect", "of": {"defect": "Zn on Se's site"}, "method": {"name": "HSE06 supercell at one k-point, with the atoms held where r²SCAN+rVV10 left them after a search in PBEsol, and corrected for its size", "program": "VASP 6.6.1, with our DFT code for the band gap and the permittivities, and pydefect 0.10.1 for the correction"}, "notes": ["Charges from +2 to −4 were calculated, in a supercell of 56 atoms whose images lie 11.4 Å apart. There, at one mean-value k-point, away from Γ, VASP relaxed 14 defect structures with PBEsol, and then, with r²SCAN+rVV10, the best at each charge that the defect held. A relaxation stops, often at its first step in the second functional, once it is predicted to gain under 4 meV more in the first or 8 meV in the second, and that gain is counted. One that runs out of steps may have up to 50 meV left. The size correction (after Kumagai and Oba) uses a static permittivity of 14.6.", "Only the nearest neighbours are listed, so longer bonds may be left out.", "A shallow level's depth isn't the hybrid's own, since the model takes its mass and permittivity from the study in r²SCAN.", "The remaining notes are on the crystal's structure and ground state.", "A real form can lie above another if it is made at high pressure or temperature. DFT can also misrank two forms, as r²SCAN puts rutile above anatase, and hcp Co above bcc."], "caution": "Some of these results are doubtful; see the notes after them.", "structure": {"origin_choice": 2, "cell": {"a": 11.412}, "sites": [["Y", "16c", 0, 0, 0], ["Zn", "8b", 0.375, 0.375, 0.375], ["Se", "32e", 0.2492, 0.2492, 0.2492]], "relaxed_in": "r²SCAN+rVV10", "starting_structure": "a calculated one from the Materials Project"}, "values": {"host_band_gap_eV": 1.06, "stable_charges": null, "transition_levels": [{"charges": "+2/+1", "above_valence_band_eV": 1.0, "below_conduction_band_eV": 0.06, "kind": "shallow donor"}, {"charges": "+1/0", "above_valence_band_eV": 1.04, "below_conduction_band_eV": 0.01, "kind": "shallow donor"}]}, "ground_state": {"method": "r²SCAN+rVV10", "program": "our DFT code", "energy_above_hull_meV_per_atom": 47, "magnetic_order": "none"}, "notes_on_the_results": {"notes": ["VASP then ran HSE06 on two of the defect's structures and on the perfect cell, with the atoms held. Those are the states that were stable in r²SCAN or might become so, and the hybrid hasn't tested any other charge. The valence-band top is the perfect cell's highest level, moved by r²SCAN's step from its k-point to the true top, and the gap of 1.1 eV is HSE06's by our DFT code.", "The study in r²SCAN has these doubts. A separate search, for the crystal's doping limits, found this defect lower, with a formation energy at the valence-band top of −0.77 eV at a charge of +4. So which charges are stable isn't settled, nor is any level or energy that this undercuts. The hybrid ran only on its structures, so a level beside a charge of +4 isn't settled here either.", "As the Fermi level rises through the gap, the defect's charge seems to go from +2 to +1, then 0. (+2/+1) is shallow: no deeper state of its electron was found, and a hydrogen-like model with a calculated band mass of 0.22 free-electron masses binds it by roughly 0.055 eV. (+1/0) is shallow: no deeper state of its electron was found, and a hydrogen-like model with a calculated band mass of 0.22 free-electron masses binds it by roughly 0.014 eV. No negative state was found to be stable in the gap.", "Counting from the valence-band top, the study from r²SCAN+rVV10's energies, in the same gap, has (+2/+1) shallow, about 0.055 eV from the conduction-band bottom by a hydrogen-like model; (+1/0) shallow, about 0.014 eV from the conduction-band bottom by a hydrogen-like model.", "At a charge of +2, it has 1 Zn at 2.77 Å, 2 Se at 3.03 to 3.07 Å and 2 Y at 3.20 Å, where Se had 1 Zn at 2.49 Å and 3 Y at 2.84 Å (of which 1 Y is now 4.17 Å away), and lies 1.2 Å off the site.", "In HSE06 some of the charge is in a band at a charge of +1, so that state is left out.", "These further numbers aren't settled. A state at a charge of +1 isn't counted, since some of the charge is in a band. If it is counted, then by HSE06's own states, at +2 and +1, (+2/+1) lies 0.32 eV inside the conduction band. The energy of so spread an electron depends on the cell. At its one k-point, the perfect crystal's lowest empty level lies 0.68 eV above the conduction-band bottom, and the electron gains up to 0.09 eV by exchange with itself.", "The remaining notes are on the crystal's structure and ground state.", "Another structure of this formula, one built by analogy with a form of Y₂ZnS₄, in space group Pnma, lies 24 meV per atom below the crystal.", "At its size, the gap in r²SCAN+rVV10 is typically 20 to 40% too narrow, by our tests, and can be under half the real one."], "on_the_method": {"known_error": "This sort of defect wasn't checked systematically, but donors' levels deeper than 0.1 eV were 0.3 eV from measured ones on average, and anion vacancies' 0.5 eV."}}, "run_times": {"this_property": ["Our DFT code, r²SCAN single point, 2 runs (14 atoms): 7 s (3×3×3 k-mesh) and 12 s (5×5×5 k-mesh) on 4 vCPUs (AMD EPYC).", "Our DFT code, r²SCAN single point with band energies, 2 runs (14 atoms, 4×4×4 k-mesh): 11 s (bands at 2 k-points) and 21 s (bands at 32 k-points) on 4 vCPUs (AMD EPYC).", "Our DFT code, HSE06 single point (14 atoms, 4×4×4 k-mesh): 40 s on 16 vCPUs (Intel Xeon).", "Our DFT code, r²SCAN single point with band energies (14 atoms, 4×4×4 k-mesh, bands at 4 k-points): 13 s on 4 vCPUs (Intel Xeon).", "Our DFT code, r²SCAN DFPT Γ-point phonons, permittivity and Born charges with their ground state (14 atoms, 5×5×5 k-mesh, 7×7×7 k-mesh for the density and further k-points of its own for the field's response): 74 s on 16 vCPUs (AMD EPYC).", "pydefect, finite-size charge corrections, 14 runs: 2 to 3 s each on 4 vCPUs (Intel Xeon), summing to 29 s.", "Its runs, timed or not, include those on the perfect crystal, and the semilocal search for the defect's structures."]}}